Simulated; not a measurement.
{"title": "XeF₂ breaking its Xe–F bond, on bare Ge(100), with buckled dimers (p(2×2))", "sort": "an etchant's dissociation", "process": "chemical etching, by neutral molecules or atoms in a vacuum, with no ions, light or solvent", "equation": "the surface + XeF₂(g) → 2 F (each on 1 Ge) + Xe (near the surface, with no covalent bond to it)", "notation": "A star marks an atom that is bound to the rest of the solid, a dot a dangling bond, and (g) one molecule or atom in the gas.", "surface": "bare Ge(100), with buckled dimers (p(2×2)).", "molecules": ["XeF₂, xenon difluoride"], "series": [{"series": "A molecule breaks one of its bonds on a bare surface (the surface: bare Ge(100), with buckled dimers (p(2×2)))", "what_changes": "the etchant", "here": "XeF₂"}, {"series": "A molecule breaks one of its bonds on a bare surface (the etchant: XeF₂)", "what_changes": "the surface and its site", "here": "bare Ge(100), with buckled dimers (p(2×2))"}], "method": {"slab": "The slab was cut from the bulk crystal, with 7 atomic layers and an H-capped back. The lowest 2 layers and their H are held. For this record DFT relaxed all but the 32 held atoms of the slab's 72 (Ge₅₆H₁₆), in a periodic cell of 11.31 by 11.31 Å at 90° (1.28 nm²) that is 27.5 Å high. The cell's sides and the held atoms' places were set beforehand, with our DFT code, another plane-wave PAW code.", "dft": "Plane-wave PAW DFT in VASP 6.6.1, with a cutoff of 500 eV, a 2×2 mesh of k-points shifted from Γ by 0.5 and 0.5 of a step, Gaussian smearing of 0.01 eV and a dipole correction. Each gas is one molecule in a box, at the same cutoff. The PAW datasets are VASP's F_GW_new, Ge_GW, Ge_d, H_GW and Xe_GW, whose projectors are applied in real space on slabs. Of an element's two, the one with the d shell as valence is for its atoms in the bonds that the search named, those that leave, those bound to N, O or F before the step, and a gas's. Structures were converged on r²SCAN+rVV10's own forces, to 0.03 eV/Å unless a doubt says otherwise, by our optimiser, in which a learned potential only chooses the next point. Each energy is then a single point from a fresh start, with its total moment held at a whole number. Where a closed shell on a slab had orbitals that polarise easily, or a narrow gap, a start with opposed moments was tried too, and a triplet if that won, if the gap was narrow or, in r²SCAN+rVV10, if one atom had filled and empty levels close together. A molecule with a small gap was tried at other total moments. Other methods began from r²SCAN+rVV10's moments, and on a slab kept an open shell's total. The lowest state is given, and that search can miss a lower one. The values in HSE06-D3(BJ), rev-vdW-DF2 and RPBE are such single points on r²SCAN+rVV10's structures, and not those methods' own minima or saddles. RPBE has no dispersion term, so can put a state that dispersion binds, as it does a large adsorbed molecule, far too high. Short launches in RPBE start each run, seed its spins, and print the charges of r²SCAN+rVV10's orbitals, which they then hold still. Their energies and forces, of which VASP can warn, aren't used. HSE06's exact exchange is on VASP's coarser grid (PRECFOCK = Fast), which by an estimate puts about 1% of such cases off by 0.02 to 0.05 eV, or over 10% of a small value.", "search": "Paths were searched with the potential PET-MAD (PET-MAD-S 1.6, learned from r²SCAN without spin), with D3(BJ) added. From 2 choices of reacting atoms it relaxed 80 poses with the bonds half made, tried to climb from 11 of them to saddles, and drove the bonds from 10 other starts, and found 10 paths, repeats included. One of the lowest paths was then tried in DFT. A lower path, or another reaction altogether, may exist. Any barrier between the gas and the path's start wasn't searched for in DFT. Beside those counts, a second search from 27 new starts, with another learned potential, offered DFT no further path. The lowest product was sought from poses of the whole gas, and then by 185 relaxations in another learned potential, with the fragments set down at random sites or as in like cases' products. DFT relaxed 4 of the forms that those searches gave. The times that are listed leave out those searches' runs on the potentials.", "zero_point_terms": "They are harmonic, from the vibrations of 7 atoms at and around the reacting bonds, with all the others held. DFT's are from central differences of 0.03 Å, which soften the turning of an X–H, so that a free H₂'s or HF's reads up to about 200i cm⁻¹. "}, "known_errors": ["This sort of step hasn't been checked against measurements. Where 17 saddles from the same search were set against experiments, mostly for small molecules on silicon and metals, r²SCAN+rVV10's energy from the gas was off by 0.38 eV on average (70% of their mean size), and too low in 16. These checks, and any counts of repeated searches, are from calculations in our DFT code, another code. The quickest 26 of 28 steps that were searched afresh in both codes had the same sort of outcome, though in one a search found only a part of the path. Their r²SCAN+rVV10 barriers and other energies differed by a mean 0.018 eV (under 2%), and by at most 0.05 eV but for two reaction energies (0.13 and 0.28 eV), whose searches probably found different products. The other 2 weren't compared.", "In a random 44 steps with a whole barrier, a harder search from another seed moved that by a mean 0.04 eV (3%), and lowered no highest saddle by over 0.05 eV, but in two it found only a barrier 0.3 or 0.5 eV (5 or 48%) higher. Of eight with a partial or stray path, it lowered one by 1.05 eV (75% of those barriers' mean). Of 11 with no barrier, it gave a saddle in one. ", "Energies are electronic ones, extrapolated to no smearing, with no zero-point, thermal or entropy terms and no spin–orbit coupling. They hold for this slab and coverage, and the slab's size wasn't varied for this case."], "doubts": ["The p(2×2) buckling stands in for the real face's closely related c(4×2)."], "reacting_bonds": {"mechanism_searched": "One Xe–F bond parts. The halves were drawn towards open atoms of the surface, but are free to end anywhere, or to part further.", "site_and_mechanism": "with only F drawn to Ge", "bonds_to_break": ["F74–Xe73"], "pairs_that_the_search_drew_together": ["Ge50–F74"]}, "outcome": "No barrier was found along this path. DFT followed it downhill to the reacted state. It starts 0.07 eV below the reactants apart, with the gas's nearest atom 3.7 Å from one of the surface's. The lowest product found with no other bond of the gas parted is F (on 1 Ge) + XeF (on 1 Ge).", "values": [{"quantity": "barrier from the path's start to its end", "definition": "No saddle was found, in r²SCAN+rVV10. The other methods didn't test that.", "eV": {"r²SCAN+rVV10": 0.0}}, {"quantity": "reaction energy", "definition": "The energy of the path's end less that of the reactants apart. It's negative where the step releases energy. The product is the minimum in which this path ends, and may not be the lowest.", "eV": {"r²SCAN+rVV10": -6.14, "HSE06-D3(BJ)": -6.1, "rev-vdW-DF2": -5.48, "RPBE": -5.05}, "agreement": "The slab's 3 methods with dispersion agree on the sign, and span 0.66 eV, or 11% of r²SCAN+rVV10's value. RPBE, without dispersion, has the same sign as r²SCAN+rVV10.", "zero_point_term_to_add_eV": {"r²SCAN+rVV10": 0.02}}, {"quantity": "reaction energy to the lowest product found, with no further reaction", "definition": "The energy of the same bond's splitting, to the lowest product of a separate search over sites and conformers, which a learned potential proposed and DFT relaxed. No path to that product was calculated. This case's series take this value. In it Xe73 is bonded to F75 and Ge53; F74 is bonded to Ge50. The path's own product is lower, but has reacted further.", "eV": {"r²SCAN+rVV10": -3.22, "HSE06-D3(BJ)": -3.25, "rev-vdW-DF2": -2.91, "RPBE": -2.48}, "agreement": "The slab's 3 methods with dispersion agree on the sign, and span 0.34 eV, or 11% of r²SCAN+rVV10's value. RPBE, without dispersion, has the same sign as r²SCAN+rVV10."}], "states": {"about": "All of these are r²SCAN+rVV10's, unless a key names another method. An atom's number is its place in the cell, and a bonded neighbour is any atom within about 1.3 times the sum of the covalent radii, which at a saddle can be a mere contact. Energies count from the surface before the step, with any arriving gas far away. A slab's gap and edges are those of the whole thin slab at its k-points, surface states and underside included, so they aren't the material's own. Those points omit Γ, so they can overstate even the slab's gap, and serve only to compare states. Where a molecule has no bound empty level, its LUMO is a state of its box. The dipole is the whole cell's, and is positive where its positive end is on top. Bader's charges are left out where their basins were doubtful, and on a slab with covalent bonds between like atoms, where their signs can mislead. Hirshfeld's are on another scale, and are usually several times smaller. ", "in_order": [{"state": "the surface before the step", "is": "a minimum", "bonded_neighbours_Å": {"Ge50": "Ge47 2.53, Ge42 2.53, Ge53 2.53"}, "hirshfeld_charges_e": {"Ge50": -0.04}, "gap_eV": {"r²SCAN+rVV10": 0.41, "HSE06-D3(BJ)": 0.75}, "band_edges_from_the_vacuum_eV": {"r²SCAN+rVV10": {"highest_filled": -4.99, "lowest_empty": -4.57}, "HSE06-D3(BJ)": {"highest_filled": -5.09, "lowest_empty": -4.34}}, "dipole_e_Å": -0.16}, {"state": "the arriving gas", "is": "a molecule of XeF₂", "lengths_Å": {"F74–Xe73": 2.0}, "bonded_neighbours_Å": {"Xe73": "F75 2.00, F74 2.00", "F74": "Xe73 2.00"}, "hirshfeld_charges_e": {"Xe73": 0.55, "F74": -0.28}, "homo_lumo_gap_eV": {"r²SCAN+rVV10": 4.63, "HSE06-D3(BJ)": 5.95}}, {"state": "the path's start", "is": "no minimum, but the point from which DFT's free relaxation began, as the potential's search placed it", "energy_eV": -0.07, "lengths_Å": {"F74–Xe73": 2.0, "Ge50–F74": 3.74}}, {"state": "the path's end", "is": "a minimum", "energy_eV": -6.14, "lengths_Å": {"F74–Xe73": 5.1, "Ge50–F74": 4.16}, "bonded_neighbours_Å": {"Ge50": "Ge42 2.53, Ge47 2.53, Ge53 2.54", "Xe73": "none", "F74": "Ge55 1.78"}, "hirshfeld_charges_e": {"Ge50": -0.01, "Xe73": 0.15, "F74": -0.27}, "gap_eV": {"r²SCAN+rVV10": 0.44, "HSE06-D3(BJ)": 0.78}, "dipole_e_Å": -0.45, "other_bonds_since_the_reactants": "Ge52–F75 and Ge55–F74 formed, and Xe73–F75 parted"}]}, "structures": {"about": "Positions in Å of the reacting groups and the atoms that hold them, with the vacuum along +z. The minima and saddles are r²SCAN+rVV10's. The slab is periodic in its plane, so two bonded atoms may be printed a cell apart.", "the path's start": "Ge42 7.22 7.10 14.08; Ge47 9.86 9.75 14.07; Ge50 8.92 8.05 15.70; Ge52 8.04 3.27 15.71; Ge53 10.62 6.36 14.87; Ge55 12.00 10.62 14.86; Xe73 8.49 -1.48 20.21; F74 9.51 8.33 19.38; F75 7.47 0.03 21.03", "the path's end": "Ge42 7.25 7.19 14.05; Ge47 9.93 9.78 14.11; Ge50 8.91 8.11 15.72; Ge52 7.93 3.40 15.14; Ge53 10.64 6.44 14.91; Ge55 11.92 10.72 15.25; Xe73 11.60 4.97 17.78; F74 11.37 11.28 16.85; F75 8.21 3.17 16.87"}, "run_times": ["search for the step's paths with the learned potential PET-MAD and D3(BJ) (75 atoms): 764 s on 16 vCPUs (AMD EPYC).", "starts for a second search with the learned potential PET-MAD and D3(BJ) (75 atoms): 231 s on 8 vCPUs (AMD EPYC).", "searches for saddles and their ends with a learned potential, and not DFT (75 atoms): 16 s on one shared H100.", "r²SCAN+rVV10 relaxation in VASP, with the learned potential PET-MAD choosing the steps, 5 runs (72 to 75 atoms): 388 to 1,480 s each on 32 vCPUs (AMD EPYC, Intel Xeon).", "r²SCAN+rVV10 single point in VASP, after a rough start in RPBE, 7 runs (72 to 75 atoms): 1,154 to 1,751 s each on 32 vCPUs (AMD EPYC, Intel Xeon).", "r²SCAN+rVV10 relaxation of a molecule in VASP, with the learned potential PET-MAD choosing the steps (3 atoms): 250 s on 8 vCPUs (AMD EPYC).", "r²SCAN+rVV10 single point of a molecule in VASP, after a rough start in RPBE (3 atoms): 128 s on 8 vCPUs (AMD EPYC).", "r²SCAN+rVV10 search for saddles and their ends in VASP, with the learned potential PET-MAD choosing the steps (75 atoms): 3,733 s on 32 vCPUs (AMD EPYC).", "rev-vdW-DF2 single point in VASP, after a rough start in RPBE, 3 runs (72 to 75 atoms): 1,261 to 1,509 s each on 16 vCPUs (AMD EPYC).", "RPBE single point in VASP, after a rough start in RPBE, 3 runs (72 to 75 atoms): 524 to 894 s each on 16 vCPUs (AMD EPYC).", "HSE06-D3(BJ) single point in VASP, after a rough start in RPBE, 3 runs (72 to 75 atoms): 754 to 4,057 s each on 32 vCPUs (AMD EPYC).", "rev-vdW-DF2 single point of a molecule in VASP, after a rough start in RPBE (3 atoms): 49 s on 8 vCPUs (AMD EPYC).", "RPBE single point of a molecule in VASP, after a rough start in RPBE (3 atoms): 28 s on 8 vCPUs (AMD EPYC).", "HSE06-D3(BJ) single point of a molecule in VASP, after a rough start in RPBE (3 atoms): 43 s on 8 vCPUs (AMD EPYC).", "r²SCAN+rVV10 force constants by finite differences in VASP, 2 runs (72 to 75 atoms): 2,148 to 3,844 s each on 32 vCPUs (AMD EPYC).", "r²SCAN+rVV10 force constants by finite differences in VASP (3 atoms): 507 s on 8 vCPUs (AMD EPYC)."]}